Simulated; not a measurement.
{"formula": "Ag2SeCl", "space_group": "P2_1/c", "property": "spin–orbit splittings at the band edges", "method": {"name": "r²SCAN with spin–orbit coupling", "program": "dft", "known_error": "In our tests on 11 semiconductors with no atom heavier than tellurium, r²SCAN's split-off energies were typically 5% under the measured ones (in Carrier and Wei, arXiv:cond-mat/0403409), while its gaps are usually too narrow, and its spin splittings have had only one test against measurement (Sakano et al., arXiv:1205.3005)."}, "notes": ["The bands, and so the gap, were made self-consistent with spin–orbit coupling, with no atom moved.", "The crystal has an inversion, which with time reversal keeps every level twofold, so no band's spins are split.", "Coordinates of k are in the reciprocal axes of the conventional cell.", "The remaining notes are on the crystal's structure and ground state.", "r²SCAN puts Cu's and Ag's filled d levels too high, so such a compound's gap is typically 0.6 to 1.1 eV too narrow, and can close."], "structure": {"cell": {"a": 7.358, "b": 6.768, "c": 7.243, "beta": 97.22}, "sites": [["Ag", "4e", 0.1405, 0.2014, 0.0702], ["Ag", "4e", 0.3467, 0.5851, 0.0985], ["Se", "4e", 0.4139, 0.1219, 0.9013], ["Cl", "4e", 0.1191, 0.6339, 0.7977]], "relaxed_in": "r²SCAN", "starting_structure": "a calculated one from the Alexandria database"}, "values": {"r²SCAN_gap_without_the_coupling_eV": 0.79, "r²SCAN_gap_with_the_coupling_eV": 0.79, "valence_top_at": "Γ", "conduction_bottom_at": "near k = (0, 0.27, 0)", "valence_spin_splitting_meV": 0, "valence_spin_splitting_coefficient_α_eV_Å": 0, "conduction_spin_splitting_meV": 0, "conduction_spin_splitting_coefficient_α_eV_Å": 0}, "ground_state": {"method": "r²SCAN", "program": "dft", "energy_above_hull_meV_per_atom": 14, "magnetic_order": "none"}, "notes_on_the_results": {"notes": ["Without the coupling, neither edge is a threefold level that lies clear of the other bands, so no split-off energy is given."]}, "run_times": {"this_property": ["r²SCAN+SOC single point with band energies (16 atoms, 48 k-points, with a search for the band edges over many further k-points): 34 s on 16 vCPUs (Intel Xeon)."]}}